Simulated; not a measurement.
{"formula": "Eu2MgTcO6", "space_group": "C2/m", "property": "band gap", "method": {"name": "HSE06, without phonons or spin–orbit coupling", "program": "dft", "known_error": "In our one test on a magnet of a 4d or 5d metal HSE06's gap was about 2 eV wider than the measured one, and in 44 magnetic insulators of 3d metals it missed by 0.7 eV on average."}, "notes": ["HSE06 with spin–orbit coupling isn't set up here for magnets.", "Spin–orbit coupling, which is left out, splits a partly filled f shell, and may change this gap markedly.", "Coordinates of k are in the reciprocal axes of the conventional cell.", "The remaining notes are on the crystal's structure and ground state.", "r²SCAN can make the volume of a compound of divalent Eu 5% too small. It also binds trivalent Eu too weakly, by about 0.6 eV for each Eu atom beyond its usual error, in our test against measurement.", "r²SCAN can give a metal moments that are too large, or that the real one lacks, and can choose the wrong order."], "caution": "Some of these results are doubtful; see the notes after them.", "structure": {"cell": {"a": 9.549, "b": 5.489, "c": 5.578, "beta": 125.34}, "sites": [["Eu", "4i", 0.2484, 0, 0.7338], ["Mg", "2a", 0, 0, 0], ["Tc", "2d", 0, 0.5, 0.5], ["O", "4i", 0.2572, 0, 0.1662], ["O", "8j", 0.0515, 0.2526, 0.3077]], "relaxed_in": "r²SCAN", "starting_structure": "a calculated one from the Open Quantum Materials Database"}, "values": {"band_gap_eV": 0.53, "gap_type": "direct", "valence_top_at": "zone-boundary point k = (1, 0, 0)", "conduction_bottom_at": "zone-boundary point k = (1, 0, 0)", "least_direct_gap_eV": 0.53, "band_gap_with_spin_orbit_eV": null}, "ground_state": {"method": "r²SCAN", "program": "dft", "energy_above_hull_meV_per_atom": 0, "band_gap_eV": 0.0, "magnetic_order": "ferromagnetic"}, "notes_on_the_results": {"notes": ["Both edges belong to the majority spin.", "HSE06 can hold up moments and open a false gap in a compound of a 4d or 5d metal that is really a metal, as many ruthenates and molybdates are.", "The structure was relaxed as a metal's, since r²SCAN leaves it no gap.", "The remaining notes are on the crystal's structure and ground state.", "The crystal's relaxation began in space group I4/m with 10 atoms in the primitive cell, and didn't keep that symmetry.", "Its Eu has a moment of about 6 μB, which marks it as trivalent, or nearly so. The real trivalent ion has no moment in its ground state, since its orbital moment, which is left out here, cancels its spin. r²SCAN also puts its one empty majority-spin 4f level at or just above the Fermi level, which closes any real gap or makes it far too narrow.", "r²SCAN puts europium's filled 4f states too high, which often closes a gap, and then makes its magnetic order unreliable. In that functional the crystal's electrons nearly fill whole bands, so the real one may well be a semiconductor."]}, "run_times": {"this_property": ["HSE06 single point with band energies, 3 runs (10 atoms, 5×5×5 k-mesh, spin-polarised): from 65 s (bands at 19 k-points) to 1.8 min (bands at 7 k-points) on 16 vCPUs (Intel Xeon), summing to 4.5 min.", "PBEsol+U single point, 6 runs (10 atoms, 3×3×3 k-mesh, spin-polarised): 7 to 13 s each on 4 vCPUs (Intel Xeon), summing to 63 s.", "PBEsol+U search for the lowest filling of the orbitals (10 atoms, 3×3×3 k-mesh, spin-polarised, light settings): 2.0 min on 4 vCPUs (Intel Xeon).", "Together these used 85 vCPU-minutes."]}}